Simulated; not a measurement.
{"material": "amorphous SiO₂/largely crystalline HfO₂ with an oxide layer of 50% Nd and 50% W", "family": "dipole layers between amorphous silica and largely crystalline hafnia", "design": {"dopant": "W", "codopant": "Nd", "share": 50}, "added_cations_1e14_per_cm2": {"Nd": 3.63, "W": 3.63}, "method": "Learned potentials made this structure. NEP89 quenched the two films, and PET-MAD relaxed them, and then, with every mass set to 25 u, melted the middle of the stack at 5000 K, held it at 3200 K for 4.5 ps, cooled it to 1400 K in 9 ps and then to 100 K, and relaxed it. r²SCAN in our DFT code at 500 eV (PAW, Γ point, dipole correction) then relaxed it for up to 12 steps, towards 0.12 eV/Å. Atoms tagged 0 stayed where the potentials put them, and those tagged 2 moved as one body. The undoped stacks' and crystalline oxides' values were calculated beforehand in our DFT code, with the same PAW files. A threshold shift is the vacuum step of a blank, which is the same stack with a layer of HfO₂, less this stack's. The learned potential is poor for open 4f shells, so it melted La in place of Nd, and only the DFT relaxation tells the two apart. There Nd is trivalent, with its 4f electrons held in the core, so their levels are left out of the gap.", "check_against_measurements": "This method missed its check: for six elements, differences between mean shifts were 0.32 V off, where 0.25 was allowed and predicting no change gives 0.44. That supports a large change's direction, and not its size. The other quantities are unchecked. No measured shift was compared for Nd. No measured shift was compared for W.", "limits": "There is no silicon channel, gate metal or fixed charge, and the layer was put at the interface by hand. The potentials have no explicit long-range electrostatics. PET-MAD's energies favour large dipoles more than r²SCAN's do, so it probably exaggerates differences between layers. The slab's free faces can set its gap. The melt's height is fixed by an assumed volume for each oxide, which the added thickness mostly repeats.", "note": "This is one small glass. Its step scatters from glass to glass by 0.6 to 1.2 V, depending on the layer, so only the mean of many is a prediction. A state's shares are as our DFT code divides it among the atoms, and another division would give other shares.", "caution": "Some of these results are doubtful; see the notes after them.", "zero_of_the_shifts": "The blank only adds HfO₂ to HfO₂, which should shift nothing, yet its vacuum step lies 0.26 ± 0.05 V from that of the stack with no layer, for an unknown cause. So the zero of these shifts is unsure by about that much, and those from the blank were mostly more negative than the measured ones.", "threshold_shift_of_all_cells_V": {"mean": -0.322, "standard_error": 0.081, "cells": 128, "mean_from_the_stack_with_no_layer": -0.058}, "r2SCAN": {"vacuum_step_hafnia_less_silica_eV": -2.069, "slab_gap_eV": 3.383, "highest_filled_state_shares": {"O": 0.95, "Si": 0.04, "Hf": 0.0, "Nd": 0.01, "W": 0.01}, "lowest_empty_state_shares": {"O": 0.39, "Si": 0.0, "Hf": 0.09, "Nd": 0.04, "W": 0.48}, "threshold_shift_V": 0.68, "largest_force_left_eV_per_angstrom": 0.263, "dopants": {"Nd": {"effective_coordination_number": 4.91, "oxygen_bond_angstrom": 2.339, "share_of_its_oxygens_on_Si": 0.32, "share_of_its_oxygens_on_Hf": 0.45}, "W": {"effective_coordination_number": 3.99, "oxygen_bond_angstrom": 1.799, "share_of_its_oxygens_on_Si": 0.0, "share_of_its_oxygens_on_Hf": 0.5}}, "Si_O_Si_bridges": 45, "oxygens_on_one_Si": 6, "O_O_bonds": 0}, "structure_from_the_learned_potentials": {"cell_angstrom": [10.5, 10.5, 30.0], "elements": "O O O Si O O Si Si O O O O O O Si O O Si Si O O O Si O O Si Si Si Si O O O Si Si O O O O O O O O O Si O Si O O O O O O Si Si Si O Si O Si O Si O O Si O Si Si O O O O O O O Hf O O O Hf O O O Hf O O O O Hf Hf Hf O Hf Hf Hf O Hf Hf O Hf O Hf Hf O O O Hf Hf O O O O O Hf O O O Hf O O O Hf Hf O Hf O Hf Hf O O O O O O O O O Hf O O O O O O O Nd O Nd O O W O O O W W Nd O O O Nd O O W O O O O O O O", "tags": "00101011101100111000011000001111010101111000110011001100011111110000110021212221121112122211212111211121221221111212221222212111111222112222121211111111111111111111111111", "positions_angstrom": [[1.993, 1.491, 8.768], [4.124, 2.274, 7.371], [4.204, 8.178, 12.787], [9.264, 4.665, 5.847], [8.661, 8.937, 9.933], [5.684, 2.677, 5.34], [4.836, 10.037, 9.42], [3.909, 3.996, 10.993], [8.14, 1.049, 10.039], [8.797, 4.752, 7.401], [7.305, 8.125, 12.071], [1.01, 5.67, 9.473], [2.145, 7.383, 7.831], [10.11, 0.345, 8.523], [6.433, 5.459, 10.344], [10.36, 7.787, 12.77], [3.677, 3.558, 9.477], [0.971, 0.713, 7.76], [4.201, 2.12, 5.765], [4.209, 0.537, 5.403], [8.827, 8.846, 5.856], [4.561, 2.839, 11.905], [8.686, 10.341, 9.108], [0.707, 1.694, 6.478], [6.186, 9.282, 5.836], [2.077, 8.446, 6.598], [9.853, 7.606, 6.166], [4.667, 9.713, 6.224], [5.062, 1.333, 11.615], [4.124, 0.271, 12.393], [7.608, 5.031, 11.399], [6.555, 4.515, 9.023], [0.854, 7.152, 8.796], [8.899, 4.074, 11.17], [7.365, 2.613, 7.47], [4.948, 5.255, 10.992], [4.688, 10.034, 7.812], [3.679, 9.242, 10.258], [1.791, 6.626, 11.748], [0.685, 8.192, 10.047], [1.916, 9.285, 12.137], [10.065, 7.369, 7.792], [2.804, 2.816, 5.192], [7.881, 3.848, 8.388], [4.888, 1.062, 10.012], [8.146, 1.29, 11.644], [1.689, 9.894, 7.203], [1.978, 3.761, 7.469], [10.297, 4.775, 11.609], [6.754, 6.933, 9.806], [3.549, 8.567, 5.923], [7.71, 10.076, 7.86], [3.541, 9.327, 11.9], [1.232, 5.282, 11.046], [2.926, 2.761, 8.338], [8.186, 3.61, 5.173], [1.425, 3.113, 6.084], [6.19, 9.404, 9.972], [0.365, 7.18, 14.255], [9.047, 0.214, 12.362], [7.249, 8.315, 10.5], [8.713, 2.756, 12.074], [6.586, 1.175, 12.152], [1.032, 8.054, 11.623], [9.304, 6.249, 5.43], [7.235, 2.443, 5.848], [7.643, 9.903, 6.249], [7.726, 0.898, 5.557], [8.92, 3.606, 9.617], [2.384, 4.243, 11.486], [0.268, 4.088, 5.513], [0.856, 7.983, 5.615], [8.246, 4.874, 24.774], [4.058, 8.386, 21.191], [1.702, 3.121, 24.398], [6.144, 4.051, 17.677], [8.244, 1.375, 24.77], [0.23, 10.123, 23.013], [9.617, 8.372, 23.299], [6.786, 4.615, 20.51], [9.273, 8.308, 21.136], [0.228, 3.124, 23.011], [5.221, 8.332, 19.488], [9.16, 6.76, 19.002], [10.095, 5.037, 17.327], [2.953, 10.129, 22.815], [6.442, 6.664, 19.134], [1.703, 10.122, 24.4], [1.703, 6.621, 24.394], [6.953, 6.622, 24.402], [4.044, 1.397, 21.144], [0.035, 4.949, 19.349], [4.369, 8.374, 23.296], [2.749, 10.175, 20.717], [2.997, 8.374, 24.766], [7.854, 10.116, 20.643], [7.879, 6.651, 20.618], [9.378, 3.052, 19.17], [6.95, 3.122, 24.399], [4.003, 9.999, 19.176], [2.792, 3.121, 20.752], [8.083, 3.078, 20.741], [0.554, 1.373, 24.826], [5.342, 5.212, 14.981], [2.997, 4.872, 24.764], [9.616, 1.372, 23.299], [0.05, 1.26, 19.452], [5.806, 8.376, 24.827], [5.479, 3.121, 23.008], [9.302, 4.964, 21.052], [9.338, 1.348, 21.19], [0.189, 8.504, 17.481], [5.153, 5.071, 19.34], [2.955, 6.624, 22.81], [5.072, 8.311, 17.256], [5.481, 6.624, 23.012], [4.364, 1.372, 23.299], [0.556, 4.875, 24.824], [3.802, 2.147, 16.812], [8.204, 10.123, 22.815], [6.952, 10.122, 24.398], [9.615, 4.873, 23.299], [8.247, 8.372, 24.772], [9.469, 6.909, 16.766], [0.556, 8.37, 24.825], [2.583, 6.618, 20.755], [0.144, 8.438, 19.586], [1.531, 1.551, 20.781], [6.637, 9.732, 18.813], [9.289, 10.132, 19.283], [4.114, 4.907, 21.155], [8.203, 6.622, 22.816], [0.231, 6.622, 23.005], [5.805, 4.872, 24.823], [6.927, 1.482, 20.334], [0.178, 1.103, 17.361], [4.368, 4.872, 23.294], [5.803, 1.372, 24.825], [2.95, 3.118, 22.811], [2.996, 1.374, 24.774], [1.542, 4.753, 20.811], [8.201, 3.126, 22.814], [1.163, 6.651, 19.245], [5.483, 10.124, 23.006], [8.298, 9.203, 13.699], [7.71, 3.557, 15.32], [5.271, 1.334, 18.629], [9.929, 6.019, 14.895], [1.563, 8.39, 21.048], [0.308, 10.051, 16.278], [1.454, 3.312, 18.61], [8.207, 8.715, 16.763], [9.769, 0.452, 15.114], [6.633, 4.728, 16.073], [2.758, 3.505, 17.22], [4.103, 7.407, 14.819], [10.183, 8.391, 15.182], [1.659, 3.511, 15.801], [1.911, 7.03, 14.546], [9.962, 3.045, 16.007], [3.594, 5.046, 17.141], [1.303, 10.118, 19.265], [6.51, 9.316, 16.714], [7.539, 6.223, 16.387], [1.906, 10.076, 15.691], [6.352, 0.577, 16.58], [3.99, 3.326, 19.119], [6.176, 8.88, 14.981], [6.75, 8.394, 20.947], [3.915, 6.679, 19.257]]}, "structure_after_r2SCAN": {"cell_angstrom": [10.5, 10.5, 30.0], "elements": "O O O Si O O Si Si O O O O O O Si O O Si Si O O O Si O O Si Si Si Si O O O Si Si O O O O O O O O O Si O Si O O O O O O Si Si Si O Si O Si O Si O O Si O Si Si O O O O O O O Hf O O O Hf O O O Hf O O O O Hf Hf Hf O Hf Hf Hf O Hf Hf O Hf O Hf Hf O O O Hf Hf O O O O O Hf O O O Hf O O O Hf Hf O Hf O Hf Hf O O O O O O O O O Hf O O O O O O O Nd O Nd O O W O O O W W Nd O O O Nd O O W O O O O O O O", "tags": "00101011101100111000011000001111010101111000110011001100011111110000110021212221121112122211212111211121221221111212221222212111111222112222121211111111111111111111111111", "positions_angstrom": [[1.993, 1.491, 8.768], [4.124, 2.274, 7.371], [3.9, 8.4, 12.879], [9.264, 4.665, 5.847], [8.623, 9.011, 9.99], [5.684, 2.677, 5.34], [4.788, 10.083, 9.415], [3.917, 4.151, 10.964], [8.108, 1.107, 10.015], [8.797, 4.752, 7.401], [7.108, 8.119, 12.045], [1.031, 5.722, 9.566], [2.145, 7.383, 7.831], [10.11, 0.345, 8.523], [6.464, 5.548, 10.273], [10.027, 8.161, 12.701], [3.586, 3.609, 9.501], [0.971, 0.713, 7.76], [4.201, 2.12, 5.765], [4.209, 0.537, 5.403], [8.827, 8.846, 5.856], [4.606, 2.977, 11.84], [8.672, 10.378, 9.109], [0.707, 1.694, 6.478], [6.186, 9.282, 5.836], [2.077, 8.446, 6.598], [9.853, 7.606, 6.166], [4.667, 9.713, 6.224], [4.957, 1.433, 11.558], [3.929, 0.454, 12.323], [7.644, 5.149, 11.336], [6.561, 4.526, 9.012], [0.854, 7.152, 8.796], [8.876, 4.112, 11.148], [7.365, 2.613, 7.47], [4.971, 5.386, 10.897], [4.688, 10.034, 7.812], [3.601, 9.337, 10.255], [1.471, 6.782, 11.953], [0.628, 8.219, 10.015], [1.696, 9.486, 12.026], [10.065, 7.369, 7.792], [2.804, 2.816, 5.192], [7.881, 3.848, 8.388], [4.845, 1.128, 9.963], [8.065, 1.332, 11.618], [1.689, 9.894, 7.203], [1.978, 3.761, 7.469], [10.298, 4.712, 11.652], [6.817, 6.994, 9.678], [3.549, 8.567, 5.923], [7.71, 10.076, 7.86], [3.322, 9.496, 11.87], [1.189, 5.408, 11.162], [2.926, 2.761, 8.338], [8.186, 3.61, 5.173], [1.425, 3.113, 6.084], [6.132, 9.449, 9.978], [-0.268, 7.909, 14.3], [8.853, 0.239, 12.421], [7.2, 8.358, 10.479], [8.539, 2.822, 12.049], [6.472, 1.135, 12.126], [0.777, 8.226, 11.634], [9.304, 6.249, 5.43], [7.235, 2.443, 5.848], [7.643, 9.903, 6.249], [7.726, 0.898, 5.557], [8.929, 3.621, 9.61], [2.467, 4.514, 11.576], [0.268, 4.088, 5.513], [0.856, 7.983, 5.615], [7.291, 5.889, 24.722], [3.126, 9.407, 21.147], [0.747, 4.136, 24.346], [5.49, 4.914, 17.726], [7.289, 2.39, 24.718], [-0.724, 11.138, 22.961], [8.662, 9.387, 23.247], [5.906, 5.638, 20.466], [8.358, 9.333, 21.064], [-0.726, 4.139, 22.959], [4.314, 9.341, 19.457], [8.278, 7.739, 18.951], [9.186, 5.962, 17.362], [1.998, 11.144, 22.763], [5.554, 7.673, 19.079], [0.748, 11.137, 24.348], [0.748, 7.636, 24.342], [5.998, 7.637, 24.35], [3.112, 2.393, 21.113], [-0.854, 5.946, 19.367], [3.414, 9.389, 23.244], [1.815, 11.2, 20.639], [2.042, 9.389, 24.714], [6.948, 11.112, 20.575], [6.967, 7.653, 20.562], [8.561, 4.081, 19.21], [5.994, 4.136, 24.347], [3.101, 11.01, 19.128], [1.92, 4.114, 20.693], [7.172, 4.081, 20.691], [-0.401, 2.388, 24.774], [4.55, 5.825, 15.007], [2.042, 5.886, 24.713], [8.662, 2.387, 23.247], [-0.898, 2.246, 19.319], [4.851, 9.391, 24.775], [4.524, 4.136, 22.956], [8.396, 5.99, 21.04], [8.42, 2.317, 21.125], [-0.722, 9.474, 17.376], [4.27, 6.074, 19.256], [2.0, 7.639, 22.758], [4.213, 9.253, 17.212], [4.526, 7.639, 22.96], [3.409, 2.386, 23.247], [-0.399, 5.89, 24.772], [2.988, 3.094, 16.821], [7.25, 11.138, 22.763], [5.997, 11.137, 24.347], [8.66, 5.888, 23.247], [7.292, 9.387, 24.72], [8.613, 7.831, 16.731], [-0.399, 9.385, 24.773], [1.681, 7.637, 20.695], [-0.763, 9.439, 19.499], [0.61, 2.588, 20.625], [5.738, 10.724, 18.781], [8.366, 11.124, 19.182], [3.211, 5.924, 21.09], [7.248, 7.637, 22.764], [-0.724, 7.637, 22.953], [4.85, 5.887, 24.771], [6.027, 2.498, 20.26], [-0.901, 2.163, 17.179], [3.413, 5.887, 23.242], [4.848, 2.387, 24.773], [1.995, 4.133, 22.76], [2.041, 2.389, 24.722], [0.649, 5.744, 20.771], [7.246, 4.141, 22.763], [0.273, 7.652, 19.188], [4.528, 11.138, 22.954], [7.368, 9.64, 13.595], [7.063, 4.376, 15.333], [4.42, 2.278, 18.582], [9.383, 6.659, 14.965], [0.64, 9.417, 20.964], [-0.9, 11.037, 16.184], [0.69, 4.384, 18.475], [7.305, 9.581, 16.786], [8.331, 1.042, 15.084], [5.918, 5.495, 16.066], [2.082, 4.546, 17.211], [3.438, 8.008, 14.981], [9.238, 9.049, 15.046], [1.121, 4.731, 15.724], [1.236, 7.978, 14.824], [9.378, 4.392, 15.796], [3.076, 6.047, 17.256], [0.38, 11.126, 19.16], [5.635, 10.266, 16.652], [6.736, 7.088, 16.188], [0.569, 11.217, 15.348], [5.43, 1.525, 16.56], [3.196, 4.268, 19.109], [5.318, 9.775, 14.945], [5.832, 9.39, 20.92], [3.028, 7.702, 19.231]]}, "notes_on_the_results": {"known_limit": "Where our DFT code holds a lanthanide's 4f shell in the core, it uses pslibrary's PAW files with an added f projector. That projector was set by agreement with VASP, so a repeat in VASP isn't wholly independent. "}, "run_times": ["melt and quench of 2 cells with the learned potential PET-MAD, 64 runs (170 atoms): 2,180 to 5,684 s each on 4 vCPUs (AMD EPYC, Intel Xeon).", "r²SCAN relaxation in our DFT code, 128 runs (170 atoms): 143 to 1,262 s each on 16 vCPUs (AMD EPYC, Intel Xeon).", "HSE06 single point in our DFT code, 4 runs (170 atoms): 430 to 771 s each on 16 vCPUs (AMD EPYC, Intel Xeon)."]}